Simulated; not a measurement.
{"formula": "CoIr2", "space_group": "I4/mmm", "property": "Bader charges", "method": {"name": "r²SCAN, with Bader's analysis of the density", "program": "our DFT code", "known_error": "In our tests on over 100 crystals, our DFT code's and VASP's mean charges of an element differed by 0.01 e in the median, and by about 0.3 e at most, in perchlorates, where our DFT code's match a calculation with all the electrons."}, "notes": ["A Bader charge is not an oxidation state: in a salt it's usually smaller, and in an alloy it also counts how the atoms share the space.", "Our own script averages the atoms' charges, and gives any maximum of the density on a bond between two like atoms of a non-metal or metalloid to those atoms.", "Electrons between the atoms, as in an electride, count as an atom's unless the density has a maximum there.", "The values leave out spin–orbit coupling.", "The remaining notes are on the crystal's structure and ground state.", "r²SCAN puts the magnetic metals Cr, Fe and Co too low in energy beside many of their compounds, so one that has been made can seem unstable, most of all where that element is among its competing phases.", "r²SCAN can give a metal moments that are too large, or that the real one lacks, and can choose the wrong order."], "values": {"mean_charges_e": {"Co": 0.46, "Ir": -0.23}, "mean_basin_volumes_Å3": {"Co": 9.7, "Ir": 15.0}}, "structure": {"cell": {"a": 2.692, "c": 10.93}, "sites": [["Co", "2a", 0, 0, 0], ["Ir", "4e", 0, 0, 0.3377]], "relaxed_in": "r²SCAN", "starting_structure": "a calculated one from the Alexandria database"}, "ground_state": {"method": "r²SCAN", "program": "our DFT code", "energy_above_hull_meV_per_atom": 49, "magnetic_order": "antiferromagnetic"}, "run_times": {"this_property": ["Our DFT code, r²SCAN single point with Bader charges (6 atoms, 1,176 k-points, spin-polarised): 37 s on 4 vCPUs (AMD EPYC)."]}}